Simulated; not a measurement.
{"formula": "Ti3O3N2", "space_group": "Cm", "property": "large polarons", "method": {"name": "r²SCAN, by Fröhlich's model and Feynman's solution of it, from the band masses, the Born charges and the vibrations at Γ", "program": "dft", "known_error": "In our tests on six simple semiconductors and halides, the electrons' coupling lay within 20% of the value that follows from measurements in five (listed by Devreese, arXiv:cond-mat/0004497) and was half of it in CuCl (whose measured phonon we took from memory), and holes, edges of d or f bands and compounds of Pb, Bi or Po weren't tested."}, "notes": ["Masses are in electron masses, at the polar phonons' energy from each band edge, and α is the Fröhlich coupling. The model leaves out short-range forces, which can trap a carrier whatever its α.", "Here k is in the reciprocal vectors of the cell that is given.", "The remaining notes are on the crystal's structure and ground state.", "The gap in r²SCAN is typically 20 to 30% too narrow, by our tests."], "caution": "The crystal's structure or ground state is in some doubt; see the notes after the results.", "structure": {"cell": {"a": 9.812, "b": 3.777, "c": 9.899, "beta": 90.57}, "sites": [["Ti", "2a", 0, 0, 0], ["Ti", "2a", 0.0079, 0, 0.3932], ["Ti", "2a", 0.0652, 0, 0.6951], ["Ti", "2a", 0.675, 0, 0.1936], ["Ti", "2a", 0.7204, 0, 0.4966], ["Ti", "2a", 0.73, 0, 0.8882], ["O", "2a", 0.1121, 0, 0.1842], ["O", "2a", 0.5503, 0, 0.0184], ["O", "2a", 0.6155, 0, 0.6898], ["O", "2a", 0.8186, 0, 0.3256], ["O", "2a", 0.909, 0, 0.8215], ["O", "2a", 0.9099, 0, 0.559], ["N", "2a", 0.1694, 0, 0.8663], ["N", "2a", 0.1708, 0, 0.5209], ["N", "2a", 0.5591, 0, 0.3649], ["N", "2a", 0.8192, 0, 0.0599]], "relaxed_in": "r²SCAN", "starting_structure": "a calculated one from the Alexandria database"}, "values": {"electron_frohlich_coupling": 2.08, "electron_polaron_binding_meV": 188, "electron_polaron_mass_m_e": 3.0, "hole_frohlich_coupling": 1.61, "hole_polaron_binding_meV": 147, "hole_polaron_mass_m_e": 2.5, "mean_longitudinal_polar_phonon_meV": 90}, "ground_state": {"method": "r²SCAN", "program": "dft", "energy_above_hull_meV_per_atom": 36, "magnetic_order": "none"}, "notes_on_the_results": {"notes": ["ε∞ is 7.68 and ε₀ is 38.7, and 1/ε∞ − 1/ε₀, as a mean over directions, is 0.103. The longitudinal polar modes that screen most lie between 65 and 109 meV.", "Electrons, at the zone-boundary point k = (1, 0, 0): the conductivity mass is 1.5, and α uses ⟨√m⟩² = 2.5. Summed over the polar modes, α is 2.08, and with a mean phonon of 88 meV the length √(ħ/2mω) is 4.2 Å. That is only a few atomic spacings, so the model's values are rough, and the carrier may well trap itself and hop. The polaron is bound by 188 meV, and its mass is 3.0. With the band's anisotropy, the coupling adds to the polaron's mass, to first order, as α = 3.49 would in a round band. By direction and band, the masses run from about 0.51 to 23 or more, so one mass stands for them only roughly.", "Holes, at Γ: the conductivity mass is 1.8, and α uses ⟨√m⟩² = 1.5. Summed over the polar modes, α is 1.61, and with a mean phonon of 89 meV the length √(ħ/2mω) is 5.2 Å. That is only a few atomic spacings, so the model's values are rough. The polaron is bound by 147 meV, and its mass is 2.5.", "Each band within 0.12 eV of an edge is calculated out to 0.4 Å⁻¹ from it, and interpolated smoothly between the calculated directions. The conductivity mass is from the carriers' mean squared speed in those bands, by Boltzmann's weights. Their kT is set to two fifths of the phonons' energy, so that a parabolic band's current would be carried at that energy.", "For the coupling and the range of masses, a band is taken as a parabola in each direction, which understates α and the polaron's mass where it flattens further out. Where it doesn't reach the phonons' energy, the parabola is fitted where it comes nearest to that, and is rough. In the coupling, a split-off band counts by its Boltzmann factor at 300 K, or is left out if it's over 0.04 eV away and flat in some direction. A polaron's mass is the conductivity mass times the factor that Feynman's whole solution gives for the ellipsoid that best fits its band.", "The remaining notes are on the crystal's structure and ground state.", "Another structure of this formula, one from the Materials Project in space group Cm too but with its atoms arranged differently, lies 26 meV per atom below the crystal."]}, "run_times": {"this_property": ["r²SCAN DFPT Γ-point phonons, permittivity and Born charges with their ground state (16 atoms, 80 k-points, further k-points of its own for the field's response): 61 s on 16 vCPUs (AMD EPYC).", "r²SCAN single point with band energies, 2 runs (16 atoms, 48 k-points, bands at 105 k-points): 12 to 13 s each on 16 vCPUs (AMD EPYC).", "r²SCAN single point with band energies, 4 runs (16 atoms, 48 k-points): from 11 s (bands at 1 k-point) to 13 s (bands at 10 k-points) on 4 vCPUs (AMD EPYC), summing to 48 s.", "r²SCAN single point with band energies, 4 runs (16 atoms, 48 k-points): from 21 s (bands at 10 k-points) to 99 s (bands at 169 k-points) on 4 vCPUs (Intel Xeon), summing to 2.8 min.", "Together these used 37 vCPU-minutes."]}}